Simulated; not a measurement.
{"formula": "LuHS", "space_group": "P-6m2", "property": "spin–orbit splittings at the band edges", "method": {"name": "r²SCAN with spin–orbit coupling", "program": "dft", "known_error": "In our tests on 11 semiconductors with no atom heavier than tellurium, r²SCAN's split-off energies were typically 5% under the measured ones (in Carrier and Wei, arXiv:cond-mat/0403409), while its gaps are usually too narrow, and its spin splittings have had only one test against measurement (Sakano et al., arXiv:1205.3005)."}, "notes": ["The bands, and so the gap, were made self-consistent with spin–orbit coupling, with no atom moved.", "The remaining notes are on the crystal's structure and ground state.", "The gap in r²SCAN is typically 20 to 30% too narrow, by our tests."], "values": {"r²SCAN_gap_without_the_coupling_eV": 1.93, "r²SCAN_gap_with_the_coupling_eV": 1.91, "valence_top_at": "A", "conduction_bottom_at": "Γ", "valence_spin_splitting_meV": 0, "valence_spin_splitting_coefficient_α_eV_Å": "under 0.05", "conduction_spin_splitting_meV": 0, "conduction_spin_splitting_coefficient_α_eV_Å": "under 0.05"}, "structure": {"cell": {"a": 3.638, "c": 3.661}, "sites": [["Lu", "1a", 0, 0, 0], ["H", "1c", "1/3", "2/3", 0], ["S", "1f", "2/3", "1/3", 0.5]], "relaxed_in": "r²SCAN", "starting_structure": "a calculated one, made by putting other elements into a structure from the Materials Project or the Crystallography Open Database and relaxing it with the learned potential PET-OMat"}, "ground_state": {"method": "r²SCAN", "program": "dft", "energy_above_hull_meV_per_atom": 0, "magnetic_order": "none"}, "notes_on_the_results": {"notes": ["Without the coupling, neither edge is a threefold level that lies clear of the other bands, so no split-off energy is given.", "Spins at the valence edge: the band's two branches lie within 1 meV of each other. Near A they have no splitting that is linear in k, or one with a coefficient under 0.05 eV Å.", "Spins at the conduction edge: the band's two branches lie within 1 meV of each other. Near Γ they have no splitting that is linear in k, or one with a coefficient under 0.05 eV Å."]}, "run_times": {"this_property": ["r²SCAN+SOC single point with band energies (3 atoms, 7×7×7 k-mesh, with a search for the band edges over many further k-points): 9 s on 4 vCPUs (Intel Xeon)."]}}